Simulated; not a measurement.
{"material": "amorphous Hf₀.₇Ge₀.₃O₂ on GaN", "family": "amorphous insulators on GaN and silicon carbide", "design": {"channel": "GaN", "host": "Hf", "guest": "Ge", "share": 0.3, "nitrogen": 0}, "what": "one cell of amorphous Hf₀.₇Ge₀.₃O₂", "formula": "Hf24Ge10O68", "method": "Quenched from the melt with the learned potential PET-MAD, which also gave the vibrations, and relaxed with its cell in r²SCAN (our DFT code). The gap with vibrations is from one snapshot, so its difference from the gap at rest is noisy. A gap is at Γ. It passes over one filled level for every 20 anions, and up to as many empty ones that are spread over fewer than ten atoms. The optical permittivity is from r²SCAN in VASP.", "check_against_measurements": {"summary": "Barriers for holes were compared with 18 photoemission values from three groups, mostly of simple oxides on GaN. A change of insulator within one group's values was 0.63 eV off, against 1.03 eV for predicting no change, but among the metal oxides alone it was hardly better than predicting no change. Barriers for electrons failed the same check (1.6 eV off, no better than no change), and oxynitrides, the interface's own dipole and the other properties are unchecked.", "properties": {"barrier for holes": {"bar": "missed, with an error in a change of 0.63 eV, where 0.5 was allowed and predicting no change gives 1.03", "least_change_taken_as_resolved": "0.65 eV"}}, "failed": {"barrier for electrons": "an error in a change of 1.63 eV, against a bar of 0.50 and 1.60 for predicting no change"}}, "known_limit": "Against 12 measured cases on GaN and SiC, ten of this method's conduction edges were within about 0.8 eV, as often high as low. MgO's was about 3 eV too low, and that of an oxide of Al and Ti 1.5 eV too high. So a change in the barrier for electrons between insulators was no better than predicting none.", "caveats": ["By our own rule, a cell is partly crystallised if its cations' strongest Bragg peak is over half a perfect crystal's. Glassy ones have 0.15 to 0.4 of it, and some lie between.", "The hybrid's gaps of these glasses can miss those of real films by about 2 eV either way. Silica's is 9.9 eV against a measured 8.9 (Afanas'ev and Stesmans, 2000), and MgO's barriers on GaN are 2.3 eV for holes and 0.1 for electrons, against a measured 1.2 and 2.8 (Supardan and colleagues, 2019)."], "quench_ps": 13.8, "partly_crystallised": false, "density_g_cm3": 7.092, "optical_permittivity_zz": 3.638, "gap_ev": {"r2scan": 3.937, "hse06": 5.035, "dielectric_dependent_pbe0": 6.032, "dielectric_dependent_pbe0_with_vibrations": 5.737}, "cations": {"Ge": {"anions_around": 4.1, "median_bond_angstrom": 1.754}, "Hf": {"anions_around": 6.125, "median_bond_angstrom": 2.1}}, "largest_force_left_ev_angstrom": 0.023, "structure_from_learned_potential": {"lattice_angstrom": [[11.24, 0.0, 0.0], [0.0, 11.24, 0.0], [0.0, 0.0, 11.24]], "sites_fractional": [["O", 0.0076, 0.3316, 0.5265], ["Ge", 0.4402, 0.3405, 0.864], ["Hf", 0.8474, 0.2646, 0.5625], ["O", 0.9403, 0.7945, 0.3417], ["Ge", 0.1761, 0.9281, 0.705], ["O", 0.6046, 0.2179, 0.2735], ["O", 0.5596, 0.4761, 0.2914], ["Ge", 0.9733, 0.2952, 0.8199], ["O", 0.0529, 0.9802, 0.4872], ["O", 0.6144, 0.6676, 0.5625], ["Hf", 0.4171, 0.1427, 0.319], ["O", 0.1124, 0.3214, 0.7538], ["O", 0.8156, 0.8354, 0.7941], ["O", 0.9419, 0.5398, 0.4335], ["O", 0.1657, 0.8107, 0.3545], ["Hf", 0.9915, 0.0821, 0.0615], ["O", 0.5309, 0.0262, 0.8866], ["O", 0.9935, 0.7057, 0.1035], ["Hf", 0.1646, 0.3974, 0.2276], ["O", 0.8468, 0.5636, 0.6916], ["O", 0.5497, 0.2558, 0.7913], ["Hf", 0.0602, 0.8383, 0.2037], ["O", 0.3073, 0.2756, 0.2167], ["O", 0.7818, 0.3639, 0.2931], ["O", 0.0269, 0.8766, 0.7011], ["O", 0.7355, 0.2912, 0.9332], ["O", 0.4319, 0.289, 0.4255], ["O", 0.7313, 0.9118, 0.4274], ["O", 0.7455, 0.4267, 0.5175], ["O", 0.524, 0.6023, 0.0466], ["Hf", 0.0298, 0.8081, 0.4975], ["Hf", 0.6132, 0.361, 0.4106], ["Hf", 0.5679, 0.8371, 0.4692], ["O", 0.9829, 0.4747, 0.1868], ["O", 0.3134, 0.233, 0.8671], ["O", 0.8692, 0.1906, 0.1219], ["O", 0.7325, 0.4663, 0.073], ["Hf", 0.0981, 0.487, 0.5184], ["O", 0.8492, 0.3359, 0.7359], ["Hf", 0.7738, 0.8242, 0.2674], ["O", 0.8664, 0.6306, 0.9139], ["O", 0.2307, 0.8619, 0.5768], ["O", 0.7723, 0.6074, 0.3217], ["O", 0.5742, 0.902, 0.6341], ["O", 0.8693, 0.1411, 0.3975], ["Hf", 0.9046, 0.0108, 0.7754], ["Ge", 0.876, 0.4895, 0.2989], ["O", 0.3305, 0.2265, 0.6285], ["O", 0.6269, 0.148, 0.0422], ["Hf", 0.5649, 0.9774, 0.0735], ["Ge", 0.378, 0.3581, 0.5567], ["O", 0.3105, 0.6687, 0.9401], ["Hf", 0.8485, 0.8018, 0.994], ["Hf", 0.9433, 0.6996, 0.7405], ["O", 0.0811, 0.2671, 0.3008], ["Hf", 0.3184, 0.1994, 0.059], ["O", 0.5238, 0.7316, 0.8194], ["O", 0.1733, 0.5038, 0.3607], ["Hf", 0.7777, 0.4632, 0.8888], ["Hf", 0.7843, 0.6018, 0.5283], ["O", 0.4447, 0.328, 0.0166], ["O", 0.0731, 0.6496, 0.6059], ["O", 0.0632, 0.0228, 0.2257], ["O", 0.6786, 0.2078, 0.5027], ["Hf", 0.6969, 0.0819, 0.3733], ["Ge", 0.2752, 0.8983, 0.4269], ["O", 0.9107, 0.1207, 0.6423], ["O", 0.8727, 0.7566, 0.5709], ["Ge", 0.2247, 0.2157, 0.7399], ["O", 0.5222, 0.0246, 0.4021], ["Hf", 0.0395, 0.1156, 0.3739], ["Ge", 0.4569, 0.7124, 0.9664], ["O", 0.7318, 0.0624, 0.8006], ["Ge", 0.639, 0.1641, 0.8829], ["Hf", 0.6256, 0.8985, 0.7984], ["Hf", 0.0291, 0.5535, 0.0208], ["O", 0.2627, 0.4539, 0.5758], ["O", 0.6384, 0.507, 0.7971], ["O", 0.2535, 0.8789, 0.8276], ["O", 0.9593, 0.1552, 0.8829], ["Hf", 0.7239, 0.2858, 0.1245], ["O", 0.1773, 0.8523, 0.067], ["O", 0.7515, 0.7194, 0.1212], ["Hf", 0.6263, 0.6005, 0.1892], ["O", 0.1757, 0.4749, 0.0652], ["O", 0.4547, 0.843, 0.047], ["O", 0.6059, 0.75, 0.3025], ["O", 0.894, 0.9082, 0.1434], ["Ge", 0.2006, 0.7771, 0.9348], ["O", 0.9593, 0.4132, 0.924], ["O", 0.1479, 0.1634, 0.0418], ["O", 0.69, 0.8854, 0.9774], ["O", 0.1539, 0.0797, 0.7238], ["O", 0.402, 0.4653, 0.7836], ["O", 0.0809, 0.6873, 0.8804], ["O", 0.6798, 0.9783, 0.2137], ["Hf", 0.5227, 0.5744, 0.7004], ["O", 0.4146, 0.0758, 0.1466], ["O", 0.5114, 0.44, 0.5685], ["O", 0.4013, 0.8153, 0.4231], ["O", 0.2736, 0.0487, 0.3836], ["O", 0.9644, 0.9448, 0.9387]]}, "structure_after_r2scan": {"lattice_angstrom": [[11.813, 0.112, -0.048], [0.112, 10.945, -0.13], [-0.048, -0.13, 11.045]], "sites_fractional": [["O", 0.0169, 0.2813, 0.4993], ["Ge", 0.4366, 0.3491, 0.8642], ["Hf", 0.8409, 0.2551, 0.5511], ["O", 0.9511, 0.7679, 0.3476], ["Ge", 0.1689, 0.9343, 0.7131], ["O", 0.6198, 0.2186, 0.2732], ["O", 0.5771, 0.4687, 0.2782], ["Ge", 0.9883, 0.3021, 0.8054], ["O", 0.0433, 0.975, 0.4707], ["O", 0.6234, 0.6676, 0.5653], ["Hf", 0.4066, 0.1283, 0.3259], ["O", 0.1159, 0.3354, 0.726], ["O", 0.8245, 0.8405, 0.8034], ["O", 0.9348, 0.5082, 0.4543], ["O", 0.1672, 0.7943, 0.3602], ["Hf", 0.0075, 0.1187, 0.0723], ["O", 0.5397, 0.0292, 0.8813], ["O", 0.9891, 0.7188, 0.0995], ["Hf", 0.1454, 0.3813, 0.2168], ["O", 0.8455, 0.5651, 0.7064], ["O", 0.5427, 0.2612, 0.7929], ["Hf", 0.0565, 0.8412, 0.2139], ["O", 0.2916, 0.2705, 0.2274], ["O", 0.7887, 0.362, 0.2951], ["O", 0.0266, 0.8843, 0.7093], ["O", 0.7353, 0.2972, 0.9175], ["O", 0.4404, 0.2861, 0.4184], ["O", 0.7284, 0.9043, 0.4346], ["O", 0.737, 0.4243, 0.5252], ["O", 0.5223, 0.6108, 0.0432], ["Hf", 0.032, 0.7993, 0.503], ["Hf", 0.6127, 0.3594, 0.4101], ["Hf", 0.5656, 0.8346, 0.4653], ["O", 0.9748, 0.4851, 0.188], ["O", 0.3104, 0.2487, 0.8606], ["O", 0.8619, 0.2002, 0.1021], ["O", 0.7341, 0.4733, 0.0667], ["Hf", 0.0926, 0.4605, 0.5318], ["O", 0.8696, 0.3401, 0.7191], ["Hf", 0.7833, 0.8078, 0.2839], ["O", 0.8737, 0.6367, 0.9205], ["O", 0.2147, 0.853, 0.584], ["O", 0.7794, 0.6109, 0.3368], ["O", 0.5821, 0.9043, 0.6328], ["O", 0.8591, 0.1321, 0.3886], ["Hf", 0.9016, 0.0147, 0.7868], ["Ge", 0.8778, 0.4874, 0.3062], ["O", 0.3394, 0.2315, 0.6197], ["O", 0.6247, 0.1603, 0.0408], ["Hf", 0.5694, 0.984, 0.0733], ["Ge", 0.3806, 0.3658, 0.5462], ["O", 0.3179, 0.6763, 0.9256], ["Hf", 0.8468, 0.8133, 0.0096], ["Hf", 0.9478, 0.6996, 0.7499], ["O", 0.043, 0.2466, 0.2408], ["Hf", 0.322, 0.2095, 0.0608], ["O", 0.524, 0.7402, 0.8179], ["O", 0.1465, 0.4723, 0.3675], ["Hf", 0.7851, 0.4679, 0.8753], ["Hf", 0.7845, 0.5997, 0.5391], ["O", 0.4355, 0.339, 0.0203], ["O", 0.068, 0.6319, 0.6144], ["O", 0.0631, 0.0235, 0.2204], ["O", 0.6802, 0.2028, 0.5064], ["Hf", 0.6926, 0.0746, 0.3683], ["Ge", 0.2735, 0.878, 0.4355], ["O", 0.8935, 0.1108, 0.6401], ["O", 0.8815, 0.7521, 0.5779], ["Ge", 0.2327, 0.2278, 0.7263], ["O", 0.523, 0.0175, 0.3973], ["Hf", 0.0228, 0.1282, 0.3809], ["Ge", 0.4544, 0.7232, 0.963], ["O", 0.7348, 0.065, 0.8071], ["Ge", 0.6384, 0.172, 0.8795], ["Hf", 0.6356, 0.9, 0.7974], ["Hf", 0.0238, 0.5597, 0.0232], ["O", 0.2608, 0.4526, 0.5661], ["O", 0.6451, 0.513, 0.7918], ["O", 0.2318, 0.8986, 0.8486], ["O", 0.9854, 0.1613, 0.8716], ["Hf", 0.7243, 0.2943, 0.1234], ["O", 0.1815, 0.8329, 0.0866], ["O", 0.7568, 0.7134, 0.1265], ["Hf", 0.6301, 0.6012, 0.178], ["O", 0.1661, 0.4796, 0.0696], ["O", 0.4527, 0.8572, 0.0466], ["O", 0.6071, 0.7447, 0.3025], ["O", 0.8841, 0.9021, 0.1744], ["Ge", 0.2009, 0.7738, 0.9429], ["O", 0.9636, 0.4168, 0.9162], ["O", 0.158, 0.1922, 0.0354], ["O", 0.6849, 0.878, 0.981], ["O", 0.1649, 0.0912, 0.6995], ["O", 0.4112, 0.4773, 0.7805], ["O", 0.0871, 0.684, 0.8831], ["O", 0.6766, 0.9692, 0.2133], ["Hf", 0.5289, 0.5825, 0.7002], ["O", 0.4198, 0.0841, 0.1472], ["O", 0.5053, 0.4507, 0.558], ["O", 0.4008, 0.8029, 0.4474], ["O", 0.2808, 0.0307, 0.3899], ["O", 0.9541, 0.9639, 0.9652]]}, "run_times": ["r²SCAN and HSE06 on the channel's crystal in our DFT code (4 atoms): 11 s on 16 vCPUs (Intel Xeon).", "melt, quench and vibrations of the glass with PET-MAD, 6 runs (102 atoms): 838 to 933 s each on 4 vCPUs (Intel Xeon).", "r²SCAN relaxation of the glass in our DFT code, 6 runs (102 atoms): 213 to 309 s each on 16 vCPUs (AMD EPYC).", "levels of the glass in our DFT code, once with HSE06 and twice with dielectric-dependent PBE0, 6 runs (102 atoms): 456 to 827 s each on 16 vCPUs (AMD EPYC, Intel Xeon).", "melt and quench of the insulator on the channel with PET-MAD, 10 runs (288 atoms): 649 to 4,787 s each on 16 vCPUs (AMD EPYC, Intel Xeon).", "r²SCAN relaxation of the stack in our DFT code, 10 runs (378 atoms): 371 to 829 s each on 16 vCPUs (AMD EPYC, Intel Xeon)."]}